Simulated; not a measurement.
{"film": "amorphous In–Ga–Zn oxide (In:Ga:Zn = 10:1:1)", "defect": "one added H", "method": "Plane-wave PAW DFT in VASP 6.6.1, with the potentials In_d, Ga_d_GW, Zn, O and H, at 450 eV, in a periodic amorphous cell of about 72 metal atoms, made self-consistent at the one k-point (¼, ¼, ¼). Each run begins with a rough one in PBEsol, which in a charged cell gives a BRMIX warning, as it starts from neutral atoms. Every run is a single point at a structure that r²SCAN relaxed in our DFT code, in a cell that a learned potential had quenched. A defect's structure is a minimum from a search about one site. It needn't be the lowest there, nor its charge the stable one. The cell has one defect for about 100 O, and a uniform background cancels any charge. Its O are matched to the perfect film's by the least movement, which also names any vacant site, and a distance from the defect is from the nearest of that site and its H. r²SCAN and LAK are meta-GGAs, and HSE06 is a screened hybrid. A quadrupole coupling, as NMR sees it, is C_Q = eQV_zz/h, where V_zz is the largest principal value in size of the electric field gradient at the nucleus, with the atoms at rest and no spin. η is that tensor's asymmetry, from 0 to 1, and near 1 the sign of C_Q means little. Q is 2.85783 for ²H, −25.58 for ¹⁷O, 772 for ¹¹⁵In, 107 for ⁷¹Ga and 122 for ⁶⁷Zn, in mb (Pyykkö, Mol. Phys. 116, 1328, 2018), the last good to 8%. The cores are frozen, so their polarisation is left out. The atoms described are any H, any hydroxyl's O, the nearest metal to any H on metal and, where electrons are trapped, the nearby metal or pair of metals whose spheres gain most s electrons in r²SCAN. Beside an H, those must also match the metals that hold the electrons in our DFT code. If that leaves no O or no metal, the most changed one is added, which is that within 4 Å whose 1s level the defect moves most, up or down. In, Ga and Zn count as bonded to O within 2.65, 2.35 and 2.5 Å, and to H within 2.45, 2.2 and 2.25, and H to O within 1.3.", "film's_making": "The film is modelled by 7 cubic, periodic and stoichiometric cells of 177 atoms, with no surface and no hydrogen of their own. A learned potential cooled each from a melt, at 30 K/ps from 1,900 to 700 K, at no pressure. Most compositions were cooled more slowly, but those like this one then tend to crystallise. 1 more of this film's cells was dropped for beginning to crystallise. r²SCAN relaxed the cells to zero pressure, though a cube keeps a shear stress of about 1 GPa, and aged them: it put a vacancy (neutral, and +2) or a proton at each O, or a hydride beside each metal atom, relaxed, undid that and relaxed again, and kept any form that was over 0.04 eV lower with no O–O or metal–metal bond. A wider search can still find lower ones. A sputtered or ALD film isn't made so, and its structure may differ.", "known_errors": "Against PySCF's r²SCAN with all electrons in 11 small molecules, the gradients at In, Ga and Zn were on average 10 to 12% too small with the usual potentials, and 2 to 4% with semicore ones, which free the next s and p shells. With either they were about 4% too small at O, and 3% too large at H. In four cells of amorphous InGaZnO₄, semicore potentials raised In's by 10%, Ga's by 9% and Zn's by 4%. No value here is corrected for that. In five defects' cells with the usual potentials, a cutoff of 600 eV or four k-points moved an element's in r²SCAN by under 1% on average. No larger cell was tried, and no second code has repeated a film.", "lab_check": "Against seven measured couplings of Zn, Ga and O in crystalline oxides and hydroxides, r²SCAN's median miss was 20%, which misses our bar of 15%, LAK's 20% and HSE06's 18%. r²SCAN's were 20 to 26% too small at three Ga, 43% at the one Zn, and up to 17% too large at three O. With semicore potentials, which we tried afterwards, its median miss was 18%. We found none at In or H, or in a film.", "series": "Quadrupole couplings: added H atoms in amorphous In–Ga–Zn oxide (In:Ga:Zn = 10:1:1)", "cell": {"name": "cell 4, site 117", "atoms_with_no_defect": "In60 Ga6 Zn6 O105", "side_Å": 13.36, "film's_density_g/cm³": 6.57}, "charge": "−1", "hydrogen_is": "a hydroxyl", "atoms_within_4_Å_of_the_defect_or_described_below,_by_their_numbers_in_this_cell,_xyz_in_Å": "H 177: 0.00 0.00 0.00; O 151: -0.61 -0.26 -0.72; O 117: 1.49 1.14 0.92; Zn 69: -2.40 -0.66 0.42; In 44: -0.44 1.79 -1.78; O 93: 1.75 -1.86 0.33; In 35: -0.10 -2.54 -0.57; O 108: -2.12 0.96 1.34; In 59: 0.12 2.50 1.60; O 109: -1.80 -2.45 0.62; O 174: -0.73 3.05 -0.15; O 79: 1.58 1.77 -2.12; In 51: 2.67 -0.27 1.96; O 72: 1.08 -2.13 -2.44; In 10: 2.83 -1.44 -1.41; In 33: 2.89 1.84 -0.57; O 98: 1.04 -0.75 3.29; O 89: 3.73 -0.03 0.03; O 102: -0.70 0.75 -3.60; In 54: -2.82 2.73 0.07; In 2: -5.11 1.23 -0.29", "about_this_form": ["In r²SCAN this form's highest filled level lies over the conduction edge or within 0.3 eV of it, so in a larger cell the band may take its electrons.", "Its H is bonded as at charge +1, and metals nearby trap the two further electrons. Except in Ga-rich films with no In, such forms nearly always lie over their site's form at +1 in HSE06, even with the Fermi level at the conduction edge."], "nuclei": [{"nucleus": "²H of atom 177", "is": "a hydroxyl's H", "neighbours_(and_how_many_O_each_metal_has)": "nearest O at 0.980 and 2.09 Å; its O has Zn at 2.16 Å (4 O), In at 2.31 Å (6 O), In at 2.34 Å (6 O)", "C_Q_MHz": {"r²SCAN": 0.257, "LAK": 0.256, "HSE06": 0.258}, "η": {"r²SCAN": 0.07, "LAK": 0.07, "HSE06": 0.07}}, {"nucleus": "¹⁷O of atom 151", "is": "a hydroxyl's O", "neighbours_(and_how_many_O_each_metal_has)": "Zn at 2.16 Å (4 O), In at 2.31 Å (6 O), In at 2.34 Å (6 O); H at 0.980 Å", "from_the_defect_Å": 0.98, "in_the_perfect_film": "Zn at 1.93 Å (4 O), In at 2.01 Å (4 O), In at 2.08 Å (6 O)", "moved_from_there_Å": 0.45, "in_the_perfect_film_in_r²SCAN": {"C_Q_MHz": 4.77, "η": 0.69}, "C_Q_MHz": {"r²SCAN": -5.6, "LAK": -5.98, "HSE06": -5.56}, "η": {"r²SCAN": 0.82, "LAK": 0.72, "HSE06": 0.87}}, {"nucleus": "¹¹⁵In of atom 2", "is": "a metal with a share of the trapped electrons", "neighbours": "O at 2.16, 2.24, 2.26 and 2.28 Å; nearest metal In at 2.76 Å", "from_the_defect_Å": 5.26, "in_the_perfect_film": "O at 2.14, 2.20, 2.20, 2.21, 2.23 and 2.27 Å; nearest metal In at 3.00 Å", "moved_from_there_Å": 0.34, "s_electrons_gained_in_r²SCAN": 0.21, "in_the_perfect_film_in_r²SCAN": {"C_Q_MHz": 164, "η": 0.56}, "C_Q_MHz": {"r²SCAN": -302, "LAK": -317, "HSE06": -329}, "η": {"r²SCAN": 0.92, "LAK": 0.85, "HSE06": 0.87}}], "other_atoms_within_4_Å": {"columns": "the atom (and its neighbours), its distance from the defect in Å, C_Q in MHz in the perfect film in r²SCAN, the same here in r²SCAN, LAK and HSE06, and η here in r²SCAN", "rows": ["O 117 (In3) 2.09 3.79 3.61 3.24 3.87 0.48", "Zn 69 (4 O) 2.52 25.8 35.4 36.1 35.8 0.77", "In 44 (6 O, was 4 O) 2.56 333 375 374 393 0.29", "O 93 (In4) 2.58 1.44 1.64 1.62 1.66 0.46", "In 35 (6 O) 2.61 152 -147 -145 -157 0.72", "O 108 (In2Zn, was In3Zn) 2.68 -2.81 3.02 2.86 3.38 0.57", "In 59 (4 O) 2.97 88 -261 -258 -278 0.81", "O 109 (In2Zn) 3.10 4.07 4.90 4.36 5.25 0.45", "O 174 (In3) 3.14 3.97 3.49 3.19 3.65 0.88", "O 79 (In3) 3.18 5.01 5.28 4.79 5.60 0.14", "In 51 (6 O) 3.32 -189 196 195 206 0.91", "O 72 (In4) 3.41 -2.92 -1.94 -1.92 -1.97 0.55", "In 10 (5 O) 3.47 -224 -241 -239 -255 0.93", "In 33 (5 O) 3.47 197 188 186 198 0.81", "O 98 (In2Ga) 3.53 4.75 4.69 4.27 4.97 0.61", "O 89 (In3Zn) 3.73 -0.56 -0.88 -0.81 -0.90 0.75", "O 102 (In3Zn) 3.74 -2.27 -2.84 -2.69 -2.98 0.31", "In 54 (5 O) 3.93 112 138 144 152 0.60"]}, "run_times": ["r²SCAN ground state, with core levels and field gradients, in VASP, 2 runs (177 to 178 atoms): 584 to 661 s each on 16 vCPUs (Intel Xeon).", "LAK ground state, with core levels and field gradients, in VASP (178 atoms): 918 s on 16 vCPUs (AMD EPYC).", "HSE06 ground state, with core levels and field gradients, in VASP (178 atoms): 2,770 s on 16 vCPUs (Intel Xeon)."]}